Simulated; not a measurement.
{"formula": "Mn4Nb2O9", "space_group": "P-3c1", "property": "relaxed structure and ground state", "method": {"name": "r²SCAN+rVV10", "program": "dft", "in_general": "The crystal is relaxed with density functional theory in a plane-wave PAW code, using r²SCAN+rVV10, with spin. That is r²SCAN, a meta-GGA functional, with the nonlocal rVV10 term for dispersion forces. DFT starts from a learned potential's guess (PET-MAD or PET-OMat) where that lies near the starting structure, and from the starting structure too where the guess goes far. A few collinear magnetic orders are tried wherever a moment survives, and the relaxation keeps the starting symmetry unless such an order lowers it. All this is at 0 K, for perfectly ordered crystals, without zero-point energy, spin–orbit coupling or a Hubbard U."}, "structure": {"cell": {"a": 5.271, "c": 14.228}, "sites": [["Mn", "4d", "1/3", "2/3", 0.0175], ["Mn", "4d", "1/3", "2/3", 0.3021], ["Nb", "4c", 0, 0, 0.1419], ["O", "6f", 0.2809, 0, 0.25], ["O", "12g", 0.0256, 0.3391, 0.9148]], "relaxed_in": "r²SCAN+rVV10", "starting_structure": "a measured one from the Crystallography Open Database", "before_relaxation": {"space_group": "P-3c1", "cell": {"a": 5.329, "c": 14.315}, "sites": [["Mn", "4d", "1/3", "2/3", 0.019], ["Mn", "4d", "1/3", "2/3", 0.3034], ["Nb", "4c", 0, 0, 0.1426], ["O", "6f", 0.276, 0, 0.25], ["O", "12g", 0.028, 0.336, 0.914]]}}, "values": {"volume_Å3_per_atom": 11.41, "density_g_per_cm3": 5.33, "formation_energy_eV_per_atom": -2.475, "cohesive_energy_eV_per_atom": 6.01, "band_gap_eV": 1.91, "least_direct_gap_eV": 1.91, "magnetic_order": "antiferromagnetic", "net_spin_moment_μB_per_formula_unit": 0.0, "largest_atomic_spin_moment_μB": 4.08}, "measured": ["Measured at an unlisted temperature: a = 5.329 Å and c = 14.315 Å (Rohweder and Müller-Buschbaum, Journal of the Less Common Metals, 1988; COD 2002395). The relaxed volume is 2.8% smaller. In the measured cell, the relaxed fractional coordinates put every atom within 0.03 Å of its measured place."], "notes_on_the_results": {"notes": ["Relaxed Mn₄Nb₂O₉: space group P-3c1, 30 atoms in the primitive cell, 11.41 Å³ per atom, 5.33 g/cm³", "Neighbours: Mn1 has 6 O (3 at 2.11 and 3 at 2.22 Å) [MnO₆ octahedron, angles 82 to 101°]. Mn2 has 6 O (3 at 2.05 and 3 at 2.32 Å) [MnO₆ octahedron, uneven bonds, angles 78 to 108°]. Nb has 6 O (3 at 1.90 and 3 at 2.14 Å) [NbO₆ octahedron, uneven bonds, angles 74 to 103°]. O1 has 2 Mn at 2.05 Å and 2 Nb at 2.14 Å. O2 has 1 Nb at 1.90 Å and 3 Mn (1 at 2.11, 1 at 2.22 and 1 at 2.32 Å). The shortest Mn–Mn distance is 3.07 Å, Nb–Nb 3.08 Å and Mn–Nb 3.15 Å.", "Formation energy: −2.475 eV per atom, from antiferromagnetic δ-Mn (space group Im-3m, lower in r²SCAN+rVV10 than its usual form), bcc Nb (space group Im-3m) and O₂ molecules.", "Magnetism: antiferromagnetic, with no net moment. Spins are parallel out to 3.07 Å, and opposed in all of the Mn1–Mn1 pairs at 3.08 Å and in all of the Mn2–Mn2 pairs at 3.38 Å. The spins form alternating (100) layers, 1.5 to 3.0 Å apart. The moments within atomic spheres, whose radii are about 0.4 of each atom's shortest bond and so grow with it, are Mn1 ±4.08, Mn2 ±4.01 μB.", "This is the lowest state found from 52 collinear starts. On the structure relaxed from parallel spins, rougher runs with fewer k-points give the states these energies in meV per Mn, by the share of pairs that are opposed: this order (none of Mn1–Mn2 at 3.06 Å, all of Mn1–Mn1 at 3.11 Å and all of Mn2–Mn2 at 6.36 Å), −70; half of Mn1–Mn2 at 3.06 Å, all of Mn1–Mn1 at 3.11 Å and all of Mn2–Mn2 at 6.36 Å, −64; half of Mn1–Mn2 at 3.06 Å, all of Mn1–Mn1 at 3.11 Å and none of Mn2–Mn2 at 6.36 Å, −64; all of Mn1–Mn2 at 3.06 Å, all of Mn1–Mn1 at 3.11 Å and all of Mn2–Mn2 at 6.36 Å, −58; parallel, 0. With each relaxed and with the full k-points, this state lies 74 meV per Mn below parallel spins. The list leaves out further states, from −59 up.", "Band gap (r²SCAN+rVV10): 1.91 eV, direct, at Γ."]}, "run_times": {"this_calculation": ["The learned potential PET-OMat, first guess at the structure, which DFT may not use (30 atoms): 15 s on 4 vCPUs (Intel Xeon).", "r²SCAN+rVV10 single point, 55 runs (spin-polarised): from 4 s (30 atoms, 36 k-points, light settings) to 24 s (60 atoms, 18 k-points, light settings) on 16 vCPUs, summing to 9.6 min.", "r²SCAN+rVV10 relaxation, 2 runs (30 atoms, 36 k-points, spin-polarised): 10 s (7 steps) and 12 s (6 steps) on 16 vCPUs (AMD EPYC).", "r²SCAN+rVV10 single point with band energies, 2 runs (30 atoms, 144 k-points, spin-polarised): 17 s (bands at 4 k-points) and 42 s (bands at 48 k-points) on 16 vCPUs (AMD EPYC).", "Together these used 2.9 vCPU-hours."]}}